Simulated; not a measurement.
{"formula": "Zr4MoZn3", "space_group": "P4/mmm", "property": "optical response and colour of a metal", "method": {"name": "r²SCAN", "program": "dft", "known_error": "In our tests on 21 metals, its reflectance near 633 nm missed the measured one by 4 percentage points in the median, but by 19 to 28 in copper, TiN and AuAl₂, and in an earlier test by 38 in VN."}, "notes": ["The spectrum is that of independent particles, without local fields or spin–orbit coupling. The free electrons' damping isn't calculated, but taken as 0.1 eV. The transitions between bands are smeared by 0.1 eV, and their lifetimes, which would smooth peaks and dips, are left out.", "A reflectance is a flat surface's at normal incidence, and the colour is that of its mirror reflection in daylight. They and ε are means over polarisations. The film is free-standing and has that mean ε, and the sunlight is AM1.5G. The sphere is far smaller than the wavelength, and a value for a range is a mean over photon energy. The dip is the lowest clear local minimum from 390 to 750 nm, and its place is only rough.", "The lowest plasmon is taken as the first energy at which ε₁ rises through zero with an ε₂ under 2, or under 5 if that zero is sharp. The strongest peak of energy loss can lie far higher. Over 8 eV ε₁ often grazes zero, so the plasmon can be many eV wide, and another zero could have counted. Its energy hasn't been tested against measurement."], "structure": {"cell": {"a": 3.377, "c": 13.011}, "sites": [["Zr", "2g", 0, 0, 0.1205], ["Zr", "2g", 0, 0, 0.3743], ["Mo", "1c", 0.5, 0.5, 0], ["Zn", "1d", 0.5, 0.5, 0.5], ["Zn", "2h", 0.5, 0.5, 0.2488]], "relaxed_in": "r²SCAN", "starting_structure": "a calculated one from the Alexandria database"}, "values": {"unscreened_plasma_energy_of_free_electrons_eV": 3.47, "least_unscreened_plasma_energy_over_polarisations_eV": 2.73, "polarisation_of_plasmon_and_onset": "across c", "lowest_plasmon_eV": 15.59, "interband_onset_eV": null, "reflectance_percent": {"450 nm": 52, "550 nm": 51, "633 nm": 51, "650 nm": 51}, "permittivity_at_633_nm": {"ε1": 5.9, "ε2": 21}, "dip_in_reflectance": {"wavelength_nm": 690, "reflectance_percent": 50}, "interband_ε2": {"0.5 eV": 58, "0.75 eV": 35, "1 eV": 34, "1.25 eV": 32, "1.5 eV": 23, "2 eV": 22, "3 eV": 19, "5 eV": 8.1}, "colour_CIELAB": {"L*": 77, "a*": 1, "b*": 0, "C*": 1}, "sunlight_absorbed_by_an_opaque_piece_percent": 44, "daylight_through_a_10_nm_film_percent": 21, "width_of_hyperbolic_range_eV": 0.0, "absorption_of_a_small_sphere_in_water_um2_per_um3": {"400 to 700 nm": 12, "700 to 1350 nm": 5.3}, "mean_interband_ε2_from_800_to_2500_nm": 34}, "ground_state": {"method": "r²SCAN", "program": "dft", "energy_above_hull_meV_per_atom": 11, "magnetic_order": "none"}, "notes_on_the_results": {"notes": ["The free electrons' plasma energy is 3.47 eV (3.8 across c and 2.7 along c). The plasmon is given for light polarised across c, where the crystal conducts best. That polarisation's ε₁ first rises through zero at 0.90 eV, but with an ε₂ of 31 that is too damped to count as a plasmon. The lowest zero that is sharp, or has little loss, is the plasmon at 15.59 eV.", "For light polarised across c, the ε₂ of the transitions between bands is already over 1 at 0.3 eV, the lowest energy that is looked at, so no onset is given. A clear window, in which it stays under 1 just above the plasmon, is looked for only where the plasmon lies under 5 eV.", "At 633 nm, depending on the polarisation, it reflects 54% across c and 47% along c, a contrast of 7 points.", "The absorption of a small sphere of it in water has no strong, clear peak between 0.5 and 5 eV, but rises to 66 μm² per μm³ by 5 eV. The sphere's plasmon needs ε₁ near −3.5 and a small ε₂.", "From 0.57 eV to 0.90 eV, ε₁ is negative for one polarisation and positive for another, and that is the widest of several such stretches. But to count as hyperbolic it has to be larger in size than ε₂ in both, and no such range is 0.05 eV wide. Within that stretch it comes nearest at 0.74 eV, where ε is −11 + 36i across c and 13 + 42i along c."]}, "run_times": {"this_property": ["r²SCAN single point with independent-particle optics (8 atoms, 392 k-points, 119 bands, k·p interpolation between the k-points): 81 s on 4 vCPUs (AMD EPYC)."]}}